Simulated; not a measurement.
{"formula": "Mn2NiGa", "space_group": "I-4m2", "property": "magnetic moments under pressure", "method": {"name": "r²SCAN, from cells of slightly less and more volume with the shape and atoms relaxed, at 0 K", "program": "dft", "known_error": "In our tests of r²SCAN on three strongly magnetic metals, the net moment's fall with pressure was within 12% of the measured one in two of them, but three times too small in YFe₂, and in 29 crystals whose d ln m/d ln V was 1 or more, another meta-GGA found no magnetic order in half, and typically differed by a factor of two in the rest."}, "notes": ["r²SCAN can give V, Cr or Mn moments that are too large, or that the real metal lacks, and may then make it far too soft. In one test, on ten metals in which a third or more of the atoms were of those elements and had at least 1 μB, three bulk moduli were 24 to 43% below the measured ones, and the rest within 18%.", "The remaining notes are on the crystal's structure and ground state.", "r²SCAN can give a metal moments that are too large, or that the real one lacks, and can choose the wrong order.", "r²SCAN's large moments on Mn made several metals' volumes over 5% too large in our tests."], "caution": "Some of these results are doubtful; see the notes after them.", "structure": {"cell": {"a": 3.852, "c": 6.908}, "sites": [["Mn", "2a", 0, 0, 0], ["Mn", "2c", 0, 0.5, 0.25], ["Ni", "2b", 0, 0, 0.5], ["Ga", "2d", 0, 0.5, 0.75]], "relaxed_in": "r²SCAN", "starting_structure": "a calculated one from the Alexandria database"}, "values": {"log_moment_slope_with_log_volume": 1.07, "hydrostatic_bulk_modulus_GPa": 58.2}, "ground_state": {"method": "r²SCAN", "program": "dft", "energy_above_hull_meV_per_atom": 26, "magnetic_order": "ferrimagnetic"}, "notes_on_the_results": {"notes": ["With 0.5% less and more volume (steps of 0.005 in ln V), and the shape and atoms relaxed, in the same magnetic order, the pressure changes by +0.300 and −0.282 GPa, which is a bulk modulus of 58.2 GPa. Each 1% of volume changes a by 0.58% and c by −0.15%.", "The integral of the spin density's size, which is 1.92 μB per atom, changes by −0.55% when squeezed and by +0.52% when stretched, so d ln m/d ln V is 1.07. The net moment changes by +0.0738 and −0.0786 μB per formula unit.", "The usual steps of 2%, with a looser tolerance on the forces, were set aside, since their modulus differed from the one that their energies imply. The cause may be numerical, but these results may also hold only for small changes of volume.", "Its elastic constants didn't settle whether the structure is mechanically stable, and these results are for it with its symmetry kept.", "The three cells that give the values were all relaxed in the DFT code. The run times, inputs and messages also cover those of the larger steps."]}, "run_times": {"this_property": ["r²SCAN relaxation in a fixed cell, 7 runs (4 atoms, 4,500 k-points, spin-polarised, 1 step): 15 to 26 s each on 16 vCPUs (Intel Xeon), summing to 2.5 min.", "r²SCAN relaxation in a fixed cell, 5 runs (4 atoms, 4,500 k-points, spin-polarised, 1 step): 60 s to 2.8 min each on 4 vCPUs (Intel Xeon), summing to 7.8 min.", "Together these used 72 vCPU-minutes."]}}